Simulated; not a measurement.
{"formula": "Ta6S", "space_group": "C2/c", "property": "surface energy and work function", "of": {"face": "(2 0 -1)", "termination": "2 Ta, with 2 Ta at 0.94 Å and Ta at 2.33 Å beneath it as cut"}, "method": {"name": "r²SCAN on a slab", "program": "dft", "known_error": "In our r²SCAN tests, work functions were 0.2 eV too low on average and up to 0.7 (37 faces of 16 crystals), and five elements' mean surface energies within 21% of measurement; compounds' are untested."}, "notes": ["The surface stress is rough: in our test on one face of a metal, it went from 0.8 to 1.9 N/m with the mesh and the thickness.", "The cut isn't flat, but goes round some atoms.", "The slab is bare and stoichiometric. A learned potential (PET-OMat) chose its cut and starting positions, from which r²SCAN relaxed it. A reconstruction may have been missed, and no other thickness was tried.", "The values leave out spin–orbit coupling."], "structure": {"cell": {"a": 14.2, "b": 5.275, "c": 14.835, "beta": 118.08}, "sites": [["Ta", "8f", 0.0363, 0.1476, 0.1742], ["Ta", "8f", 0.0631, 0.3369, 0.5943], ["Ta", "8f", 0.106, 0.319, 0.8174], ["Ta", "8f", 0.1609, 0.1595, 0.0459], ["Ta", "8f", 0.2111, 0.1478, 0.3969], ["Ta", "8f", 0.2477, 0.4076, 0.2518], ["S", "8f", 0.1089, 0.4138, 0.4565]], "relaxed_in": "r²SCAN", "starting_structure": "a measured one from the Crystallography Open Database", "slab": {"atoms": 56, "thickness_A": 14.2, "surface_cell": {"a": 5.28, "b": 13.35, "gamma": 78.6}}}, "values": {"surface_energy_J_per_m2": 2.49, "work_function_eV": 3.87, "tensile_surface_stress_averaged_over_directions_N_per_m": 1.4, "outer_atoms_move_out_from_slab_middle_A": {"Ta": -0.25}}, "ground_state": {"method": "r²SCAN", "program": "dft", "energy_above_hull_meV_per_atom": 0, "magnetic_order": "none"}, "notes_on_the_results": {"notes": ["The cut breaks 47.8 Ta–Ta (2.72 to 3.68 Å) and 11.6 Ta–S (2.46 to 2.56 Å) bonds per nm², besides 2.9 Ta–S (3.53 Å) contacts, for the two new faces together."]}, "run_times": {"this_property": ["The learned potential PET-OMat, first guess at the structure, which DFT may not use (28 atoms): 12 s on 4 vCPUs (AMD EPYC).", "The learned potential PET-OMat, screening and relaxations of candidate slabs, 3 runs (at most 112 atoms): from 2.1 min (1 face) to 5.7 min (13 faces) on 16 vCPUs (AMD EPYC), summing to 9.9 min.", "r²SCAN relaxation in a fixed cell, 3 runs (cell with vacuum): from 35 s (28 atoms, 35 k-points, 5 steps) to 1.7 min (56 atoms, 21 k-points, 6 steps) on 16 vCPUs (AMD EPYC), summing to 3.5 min.", "r²SCAN single point, 6 runs: from 53 s (28 atoms, 484 k-points) to 2.2 min (56 atoms, 55 k-points, cell with vacuum) on 16 vCPUs (AMD EPYC), summing to 9.2 min.", "Together these used 6.0 vCPU-hours.", "These runs were for 3 cuts of its faces together."]}}